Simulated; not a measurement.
{"formula": "ZnS", "space_group": "F-43m", "property": "a dopant's or impurity's charge states, levels and formation energy", "of": {"defect": "interstitial F"}, "series": ["Guests between the atoms in ZnS (F-43m)", "F between the atoms in different crystals"], "results": {"r²SCAN": {"method": {"name": "r²SCAN supercell at one k-point, searched from several starting structures in PBEsol, corrected for its size, and set against HSE06's band edges, with the energies of the states that are stable or nearly so from a larger supercell of 128 atoms", "program": "VASP 6.6.1 for the supercells and the alignment of the band edges, and our DFT code for the host's permittivities, gap in HSE06 and competing phases, with our own scripts for the search, the relaxations and the size correction", "known_error": "As it's run here, against 10 measured levels of interstitials (all in Si or Ge), this method was 0.08 eV off on average, or 7% of the gap (18% at worst), where guessing mid-gap is 27% off. Any that it didn't find in the gap (2) count as at its edge. That passed our mark. The tests of the method as it's run here weren't blind: the calculation, and our rules for which values count, were refined after results on those cases had been seen, though nothing was fitted to them. Formation energies were checked only for 8 interstitial 3d metals in Si, and were 0.43 eV (16%) from measured ones on average, and mostly too low.", "formation_energies": "They are VASP's, all raised by 0.02 eV, which is our DFT code's difference from it on single points at a charge of −1, each with its own elements. That is because VASP's PAW files here are lighter."}, "values": {"host_band_gap_in_HSE06_eV": 3.38, "stable_charges": [1, -1], "transition_levels": [{"charges": "+1/-1", "above_valence_band_eV": 0.54, "below_conduction_band_eV": 2.84}], "formation_energy_with_fermi_level_at_valence_band_top_eV": {"+1": 1.63, "-1": 2.7}, "formation_energy_with_fermi_level_in_mid_gap_eV": 1.01, "growth_for_these_energies": {"favours_the_defect": "most", "chemical_potentials_from_elements_at_0_K_eV": {"F": -2.92}, "in_equilibrium_with": ["elemental S", "solid ZnF₂ from the Materials Project"]}}, "bader_charges": {"method": "Bader's partition of r²SCAN's density in our DFT code, on VASP's structures and spins, in units of e. They are usually much smaller than formal charges.", "by_the_cell's_charge": {"+1": {"guest": -0.65, "nearest_neighbours": [{"element": "Zn", "count": 1, "mean_charge": 1.03, "in_the_perfect_crystal": 0.97}, {"element": "S", "count": 1, "mean_charge": -0.05, "in_the_perfect_crystal": -0.97}]}, "−1": {"guest": -0.82, "nearest_neighbours": [{"element": "Zn", "count": 4, "mean_charge": 1.05, "in_the_perfect_crystal": 0.97}]}}}, "second_code": {"method": "Our DFT code repeated the stable states in r²SCAN as single points on VASP's structures and spins, with its own PAW files and its own energies of the elements. It then searched each for a lower electronic state, with the spin free and the atoms held. The structures, the band edges, any change in a larger supercell and any hydrogen-like estimate are taken from the first calculation, so those aren't checked.", "levels_above_valence_band": {"(+1/−1)": {"VASP_eV": 0.54, "dft_eV": 0.53, "difference_as_percent_of_the_gap": -0.1}}, "formation_energy_from_the_elements_in_mid_gap": {"VASP_eV": -1.93, "dft_eV": -1.91, "difference_as_percent": 1.1}, "search_by_charge": {"+1": "It found no state more than 0.05 eV lower.", "−1": "It found no state more than 0.05 eV lower."}}}, "HSE06": {"method": {"name": "HSE06 supercell at one k-point, with the atoms relaxed from where r²SCAN left them after a search in PBEsol, and corrected for its size, with r²SCAN's changes of energy in a larger supercell of 128 atoms", "program": "Our DFT code, after the semilocal runs in VASP 6.6.1, with our own scripts for the search, the relaxations and the size correction", "known_error": "As it's run here, against 9 measured levels of interstitials (all in Si or Ge), this method was 0.13 eV off on average, or 12% of the gap (28% at worst), where guessing mid-gap is 26% off. Any that it didn't find in the gap (2) count as at its edge. That missed our pass mark, since it lacked over a fifth of the levels. It gave no value for 1 more. The tests of the method as it's run here weren't blind: the calculation, and our rules for which values count, were refined after results on those cases had been seen, though nothing was fitted to them."}, "values": {"host_band_gap_eV": 3.38, "stable_charges": [1, -1], "transition_levels": [{"charges": "+1/-1", "above_valence_band_eV": 0.61, "below_conduction_band_eV": 2.77}]}}, "DD-RSH-CAM": {"method": {"name": "DD-RSH-CAM supercell at one k-point, with the atoms relaxed from where r²SCAN left them after a search in PBEsol, and corrected for its size, with r²SCAN's changes of energy in a larger supercell of 128 atoms", "program": "Our DFT code, after the semilocal runs in VASP 6.6.1, with our own scripts for the search, the relaxations and the size correction", "known_error": "As it's run here, against 9 measured levels of interstitials (all in Si or Ge), this method was 0.23 eV off on average, or 20% of the gap (54% at worst), and mostly too high, where guessing mid-gap is 26% off. Any that it didn't find in the gap (2) count as at its edge. That missed our pass mark, since it lacked over a fifth of the levels. It gave no value for 1 more. The tests of the method as it's run here weren't blind: the calculation, and our rules for which values count, were refined after results on those cases had been seen, though nothing was fitted to them."}, "values": {"host_band_gap_eV": 4.09, "stable_charges": [1, -1], "transition_levels": [{"charges": "+1/-1", "above_valence_band_eV": 0.94, "below_conduction_band_eV": 3.15}]}}}, "agreement": "The functionals r²SCAN, HSE06 and DD-RSH-CAM agree that this defect can turn positive (a donor level) or negative (an acceptor level), and that it is stable at a charge of +1 and −1. A level counts here however deep it is, and needn't dope the crystal. The one level that can be compared is (+1/−1): r²SCAN, HSE06 and DD-RSH-CAM put it 16%, 18% and 23% of the way up their gaps, and differ by 7% of the gap. These results aren't independent: the hybrids start from r²SCAN's structures and spins, or from each other's, and try no other charge, and r²SCAN takes HSE06's band edges.", "formation_energy_from_the_elements_in_mid_gap": {"about": "The guest comes from its element at 0 K, and any atom that it replaces returns to its own, so no compound limits their chemical potentials. The Fermi level is in the middle of HSE06's gap, and each method has its own lowest charge there. The elements have r²SCAN's structures and magnetic orders in each method, but for weak moments and moves worth under 0.05 eV, and any change that r²SCAN found in a larger supercell is added in each. Unless it's noted otherwise, the r²SCAN and rev-vdW-DF2 values are VASP's, shifted by our DFT code's difference from it on single points in r²SCAN. The HSE06 value comes from the same code and supercells as its levels, with no dispersion forces. The rev-vdW-DF2 value comes from single points in VASP on r²SCAN's structures and spins, at each charge within 0.5 eV of the lowest in r²SCAN. HSE06's and rev-vdW-DF2's formation energies haven't been checked against measurements.", "r²SCAN": {"program": "VASP, shifted towards our DFT code", "charge": -1, "energy_eV": -1.91}, "HSE06": {"program": "our DFT code", "charge": -1, "energy_eV": -1.58, "by_charge_with_fermi_level_at_valence_band_top_eV": {"+1": -1.11, "−1": 0.11}}, "rev-vdW-DF2": {"program": "VASP, shifted towards our DFT code", "charge": -1, "energy_eV": -1.77}, "agreement": {"on_the_sign": "they agree", "spread_eV": 0.33, "spread_as_percent_of_the_mean_size": 19}}, "explaining_quantities": {"about": "These are for the first supercell, and the charges that came out stable, except those whose energy is only an estimate. Each functional relaxes from the last one's structure, and stops once it's predicted to gain under 8 meV more (16 in r²SCAN, after its first step), so distances may be a few hundredths of an Å off its own minimum, or still the last one's. One k-point can split bonds that should be equal, by as much as 6% for a soft centre in a narrow gap, and so a splitting of that size doesn't show a real distortion. A guest's move off its site may be false too. Orbitals are Kohn–Sham ones at the supercell's one k-point, which misses the band edges, and count from that functional's own valence-band top with no correction for the cell's charge, so they aren't transition levels. The nearest atoms needn't all be bonded.", "host_band_edges_on_r²SCAN's_structure_with_the_mean_potentials_aligned": {"r²SCAN": {"valence_band_top_eV": 0.0, "conduction_band_bottom_eV": 2.71}, "HSE06": {"valence_band_top_eV": -0.45, "conduction_band_bottom_eV": 2.92}}, "host_static_permittivity_in_r²SCAN_principal_values": [8.5, 8.5, 8.5], "r²SCAN": {"moments_and_shares": "within VASP's atomic spheres", "by_charge": {"+1": {"nearest_atoms_Å": {"S": [1.75, 2.81], "Zn": [2.06, 2.89]}, "largest_move_of_a_host_atom_Å": 0.63, "the_cell's_moment_μB": 0, "highest_filled_orbital": {"eV": -0.19, "percent_on_the_guest": 0}, "lowest_empty_orbital": {"eV": 1.74, "percent_on_the_guest": 25}}, "-1": {"no_atom_moved_in_this_functional": true, "nearest_atoms_Å": {"Zn": [2.18, 2.18, 2.2, 2.2]}, "largest_move_of_a_host_atom_Å": 0.15, "the_cell's_moment_μB": 0, "highest_filled_orbital": {"eV": 0.0, "percent_on_the_guest": 0}, "lowest_empty_orbital": {"eV": 3.69, "percent_on_the_guest": 0}}}}, "HSE06": {"moments_and_shares": "Hirshfeld's and Voronoi's, in our DFT code", "by_charge": {"+1": {"nearest_atoms_Å": {"S": [1.69, 2.87], "Zn": [2.07, 2.88]}, "largest_move_of_a_host_atom_Å": 0.61, "the_cell's_moment_μB": 0, "highest_filled_orbital": {"eV": -0.23, "percent_on_the_guest": 0}, "lowest_empty_orbital": {"eV": 3.03, "percent_on_the_guest": 19}}, "-1": {"no_atom_moved_in_this_functional": true, "nearest_atoms_Å": {"Zn": [2.18, 2.18, 2.2, 2.2]}, "largest_move_of_a_host_atom_Å": 0.15, "the_cell's_moment_μB": 0, "highest_filled_orbital": {"eV": -0.03, "percent_on_the_guest": 0}, "lowest_empty_orbital": {"eV": 4.41, "percent_on_the_guest": 0}}}}, "DD-RSH-CAM": {"moments_and_shares": "Hirshfeld's and Voronoi's, in our DFT code", "by_charge": {"+1": {"nearest_atoms_Å": {"S": [1.65], "Zn": [2.05, 2.88, 2.89]}, "largest_move_of_a_host_atom_Å": 0.6, "the_cell's_moment_μB": 0, "highest_filled_orbital": {"eV": -0.23, "percent_on_the_guest": 0}, "lowest_empty_orbital": {"eV": 3.95, "percent_on_the_guest": 17}}, "-1": {"nearest_atoms_Å": {"Zn": [2.15, 2.16, 2.18, 2.18]}, "largest_move_of_a_host_atom_Å": 0.18, "the_cell's_moment_μB": 0, "highest_filled_orbital": {"eV": -0.03, "percent_on_the_guest": 0}, "lowest_empty_orbital": {"eV": 5.16, "percent_on_the_guest": 0}}}}}, "structure": {"host": {"relaxed_in": "r²SCAN", "relaxed_by": "our DFT code", "cell": {"a": 5.39}, "sites": [["Zn", "4a", 0, 0, 0], ["S", "4c", 0.25, 0.25, 0.25]], "starting_structure": "a measured one from the Crystallography Open Database"}, "defect_in_r²SCAN": {"supercell_vectors_Å": [[-8.085, 0.0, 8.085], [0.0, 8.085, 8.085], [-8.085, 8.085, 0.0]], "the_16_nearest_atoms_from_the_guest_by_charge_Å": {"+1": [["S", 1.23, -0.28, -1.22], ["Zn", -0.87, 1.65, 0.87], ["S", -1.99, 0.0, 1.99], ["Zn", -0.49, -1.49, -2.42], ["Zn", 2.42, -1.49, 0.5], ["S", -1.78, -2.64, -0.87], ["S", 0.87, -2.65, 1.78], ["S", 0.89, 2.68, 1.84], ["S", -1.84, 2.68, -0.89], ["Zn", -0.47, -1.33, 3.18], ["Zn", -3.18, -1.33, 0.47], ["Zn", 2.27, 1.57, -2.28], ["S", -1.8, -0.01, -3.58], ["S", 3.58, 0.0, 1.8], ["Zn", -3.18, 1.31, -2.22], ["Zn", -0.46, -4.04, 0.46]], "-1": [["Zn", 1.26, 1.26, 1.26], ["Zn", -1.26, 1.26, -1.26], ["Zn", 1.27, -1.27, -1.27], ["Zn", -1.27, -1.27, 1.27], ["S", 0.0, 2.8, 0.0], ["S", 2.8, -0.01, -0.01], ["S", -2.81, -0.01, 0.0], ["S", -0.01, -0.01, 2.81], ["S", 0.0, -0.01, -2.81], ["S", 0.0, -2.81, 0.0], ["Zn", -1.35, 4.06, 1.35], ["Zn", 4.06, -1.36, 1.35], ["Zn", 1.35, -1.36, 4.06], ["Zn", -1.36, 1.35, 4.06], ["Zn", 1.35, 4.06, -1.36], ["Zn", 4.06, 1.35, -1.35]]}}}, "notes": {"on all the methods": ["Charges from +1 to −1 were calculated, in a supercell of 54 atoms whose images lie 11.4 Å apart. There, at one mean-value k-point, away from Γ, VASP relaxed 65 defect structures with PBEsol, and then, with r²SCAN, the best at each charge that the defect held. A relaxation stops, often at its first step in the second functional, once it is predicted to gain under 4 meV more in the first or 8 meV in the second (16 after its first step), and that gain is counted. One that runs out of steps may have up to 50 meV left. The size correction (after Kumagai and Oba) uses a static permittivity of 8.5. Of the structures in PBEsol, 48 began from random places, at charges of +1 and −1, and four of these came to no usable end. An earlier best structure at each such charge was also relaxed further in PBEsol, towards a tolerance of 0.2 meV. Where PBEsol left other forms near the best there, the lowest few were relaxed in r²SCAN too. Last, four in PBEsol began from the best structure of a nearby charge. That stage found no clearly lower state that is counted. Since the first supercell's size can decide between close structures, three more of them, at a charge of +1, were relaxed in r²SCAN in a larger one too. No clearly lower state came of that.", "Only its likeliest places and some random ones were calculated, so a lower one may have been missed.", "A guest that takes a host atom's site, and leaves that atom between the others, can count as this defect too, but the search often misses such forms. The values aren't compared with those of the two as separate defects, which may cost less.", "Only the nearest neighbours are listed, so longer bonds may be left out.", "Every value leaves out spin–orbit coupling, which in r²SCAN narrows the host's gap by 0.02 eV (1%).", "The host was relaxed with its symmetry kept. On a coarser k-mesh that both codes took, VASP's gap with the supercell's PAW files differs from our DFT code's in HSE06 by −0.023 eV (−0.7%), and in DD-RSH-CAM by −0.018 eV (−0.4%).", "DD-RSH-CAM's share of exact exchange comes from the electronic permittivity in r²SCAN, and wasn't made self-consistent. Fitted to the screening in the random-phase approximation on r²SCAN's bands, its inverse range is 1.30 Å⁻¹.", "The search can still miss a lower structure. In 91 settled defects of a random sample, twelve further random starting structures at each charge that they held lowered the least energy at some Fermi level by over 0.1 eV in 11, in r²SCAN's first supercell. The median of those falls was 0.4 eV (17% of the gap), and the largest 1.9 eV. Counting unstable charges too, 27 of 424 states fell by over 0.1 eV. This record's search had one more round than was tested there, and how often that still misses a structure wasn't measured.", "To scale any error here, 0.1 eV is 3% of this crystal's gap in HSE06. The tests and other runs of ours that the methods' notes cite mostly used earlier builds of the programs."], "on r²SCAN": ["Aligned by the mean electrostatic potential, HSE06's valence-band top lies 0.45 eV below r²SCAN's, and its conduction-band bottom 0.21 eV above r²SCAN's, whose gap is 2.71 eV with the supercell's settings. Unless it is said below, a deep level stays put while those edges move, so its depth changes by that edge's shift.", "With r²SCAN, VASP also relaxed the states that are stable or nearly so in a larger supercell, of 128 atoms whose images lie 15.2 Å apart, and corrected them likewise. That changed their energies by +0.11 eV at +1, +0.05 eV at 0 and −0.05 eV at −1. The results include those changes, while the structures are the first cell's. Any other charge takes the change of the nearest one that was repeated. Counting from the valence-band top, the first cell alone gave (+1/−1) at 0.62 eV.", "The level (+1/−1) takes more than one electron at once (negative U), and there the charge 0 lies 0.37 eV higher by a hydrogen-like estimate.", "At a charge of −1, it has 4 Zn at 2.18 to 2.20 Å. At a charge of +1, it has 1 S at 1.75 Å and 1 Zn at 2.06 Å.", "From its element at 0 K, whatever else that would form, it costs 2.92 eV less.", "F₂ is taken as no richer than at 1000 K and 1 bar, and all else is at 0 K. With the Fermi level less than 0.68 eV below the conduction-band bottom its energy is below zero, so it would form until it had pushed the Fermi level back.", "HSE06 often makes so wide a gap too narrow, by a few tenths of an eV or, in the widest, by over 2 eV, so levels may lie further from one edge or both than is given, and one just inside the true gap may be missed. The edges' error also passes into the formation energies of charged states, and of those with a shallow or localised carrier.", "The chemical potentials rest on energies at 0 K in r²SCAN, by our DFT code, of the elements, the host and any competing phases, each relaxed within its symmetry and searched for lower magnetic states in small cells. Those phases were picked from lists of known and predicted crystals by earlier calculations and learned potentials' estimates, so one may have been missed. Unmeasured cells that seem to be only the host with a little of the guest weren't counted."], "on HSE06": ["Our DFT code then relaxed the perfect cell and three of the defect's structures in HSE06, on the same lattice. The perfect cell's atoms hardly moved. The valence-band top is the perfect cell's highest level, moved by HSE06's step from its k-point to the true top, and the gap of 3.4 eV is HSE06's by our DFT code.", "At each structure's end our DFT code searched for a lower electronic state, with the net spin free. The atoms were held in that search, so it can miss a state that is lower only once they have moved. For the states that count it found none more than 0.03 eV lower.", "With r²SCAN, VASP also relaxed the states that are stable or nearly so in a larger supercell, of 128 atoms whose images lie 15.2 Å apart, and corrected them likewise. That changed their energies by +0.11 eV at +1, +0.05 eV at 0 and −0.05 eV at −1. HSE06 wasn't run in that cell, and its energies at those charges are given the same changes. Any other charge takes the change of the nearest one that was repeated.", "As the Fermi level rises through the gap, the defect's charge goes from +1 to −1. (+1/−1) lies 0.61 eV above the valence-band top and 2.77 eV below the conduction-band bottom. It takes more than one electron at once (negative U), and there the charge 0 lies 0.44 eV higher by a hydrogen-like estimate.", "Counting from the valence-band top, the study from r²SCAN's energies, in the same gap, has (+1/−1) at 0.54 eV.", "At a charge of −1, it has 4 Zn at 2.18 to 2.20 Å. At a charge of +1, it has 1 S at 1.69 Å.", "The defect's own relaxation in HSE06 gained 0.04 eV at +1, 0.01 eV at 0 and 0.00 eV at −1.", "HSE06 often makes so wide a gap too narrow, by a few tenths of an eV or, in the widest, by over 2 eV, so levels may lie further from one edge or both than is given, and one just inside the true gap may be missed."], "on DD-RSH-CAM": ["Our DFT code then relaxed the perfect cell and three of the defect's structures in DD-RSH-CAM, on the same lattice. The perfect cell's atoms hardly moved. The valence-band top is the perfect cell's highest level, moved by DD-RSH-CAM's step from its k-point to the true top, and the gap of 4.1 eV is DD-RSH-CAM's by our DFT code. DD-RSH-CAM's share of exact exchange falls from 100% at short range to 18% at long range, which is the inverse of the crystal's electronic permittivity, and is half way between at 0.4 Å.", "At each structure's end our DFT code searched for a lower electronic state, with the net spin free. The atoms were held in that search, so it can miss a state that is lower only once they have moved. For the states that count it found none more than 0.03 eV lower.", "With r²SCAN, VASP also relaxed the states that are stable or nearly so in a larger supercell, of 128 atoms whose images lie 15.2 Å apart, and corrected them likewise. That changed their energies by +0.11 eV at +1, +0.05 eV at 0 and −0.05 eV at −1. DD-RSH-CAM wasn't run in that cell, and its energies at those charges are given the same changes. Any other charge takes the change of the nearest one that was repeated.", "As the Fermi level rises through the gap, the defect's charge goes from +1 to −1. (+1/−1) lies 0.94 eV above the valence-band top and 3.15 eV below the conduction-band bottom. It takes more than one electron at once (negative U), and there the charge 0 lies 0.81 eV higher.", "Counting from the valence-band top, the study from r²SCAN's energies, in HSE06's gap of 3.4 eV, has (+1/−1) at 0.54 eV. That puts (+1/−1) 2.84 eV below HSE06's conduction-band bottom.", "At a charge of −1, it has 4 Zn at 2.15 to 2.18 Å. At a charge of +1, it has 1 S at 1.65 Å.", "The defect's own relaxation in DD-RSH-CAM gained 0.11 eV at +1, 0.03 eV at 0 and 0.02 eV at −1."]}, "run_times": ["HSE06 single point, with a search for lower states, in our DFT code (54 atoms): 292 s on 8 vCPUs (AMD EPYC).", "HSE06 relaxation, with a search for lower states, in our DFT code, 4 runs (54 to 55 atoms): 100 to 432 s each on 8 vCPUs (AMD EPYC, Intel Xeon).", "HSE06 band edges of the host in our DFT code (2 atoms): 8 s on 16 vCPUs (AMD EPYC).", "DD-RSH-CAM single point, with a search for lower states, in our DFT code (54 atoms): 653 s on 8 vCPUs (Intel Xeon).", "DD-RSH-CAM relaxation, with a search for lower states, in our DFT code, 4 runs (54 to 55 atoms): 166 to 1,581 s each on 8 vCPUs (AMD EPYC, Intel Xeon).", "DD-RSH-CAM band edges of the host in our DFT code (2 atoms): 11 s on 16 vCPUs (AMD EPYC).", "HSE06 single point of a reference in our DFT code (2 atoms): 5 s on 8 vCPUs (AMD EPYC).", "r²SCAN single point, with a search for lower states, in our DFT code, 3 runs (54 to 55 atoms): 40 to 48 s each on 8 vCPUs (AMD EPYC).", "r²SCAN single point of a reference in our DFT code (2 atoms): 5 s on 8 vCPUs (AMD EPYC)."]}